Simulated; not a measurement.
{"fragment": "SiF2I", "formula": "SiF2I", "face": "CoSi₂(110)", "about": "Part of a network of reactions for the thermal atomic layer deposition of CoSi2 on itself. The slab was cut from the crystal at rev-vdW-DF2's lattice (a = 5.349 Å), and is 7.6 Å thick, with its lowest 60% of atoms held and Co and Si outermost. In rev-vdW-DF2 its surface energy is 16% above that of the lowest face that was tried, (111), at chemical potentials midway between those of the film's equilibria with its two neighbouring solids. In rev-vdW-DF2's tests of this slab with Cl, CO and an adatom, a finer k-mesh than the energies' moved an energy of adsorption by up to 0.03 eV (1.8%), a wider cell (where the site was the same) by 0.02 eV (1.3%), and more held layers by 0.03 eV (1.8%), where the percentages are of those energies' mean size.", "method": "Plane-wave PAW DFT. rev-vdW-DF2 made the structures and vibrations, from starts that learned potentials proposed, and r²SCAN+rVV10, optB88-vdW and RPBE are single points on those structures. optB88-vdW is close kin to rev-vdW-DF2, so their agreement shows little, and RPBE has no dispersion, so it binds large fragments too weakly. A star marks what is adsorbed. Each fragment is alone in its cell on a clean face, where a film that grows is crowded and rough. Energies are electronic, with no zero-point energy unless they say so. The slab is Co30Si60, with its lowest 54 atoms held, in a cell of 1.21 nm² by 25 Å, with a dipole correction. Its k-mesh is 2×2 shifted for structures and 3×3 shifted for energies, which are extrapolated from a Gaussian smearing of 0.2 eV. Each energy had a search for lower electronic states. rev-vdW-DF2's also tested for a magnet, and the other methods have spin only where it found one. Free molecules and solids were relaxed in rev-vdW-DF2 too, in cells and meshes of their own, and each method has one cutoff for them and the slab. Atoms count as bonded within 1.22 times the sum of their covalent radii plus 0.1 Å, and hollows of different stacking aren't told apart. Wavenumbers are with the slab held still, so by the reduced mass the stretch of a bond to one of its atoms is too low, by up to about half where that atom is much the lighter.", "search": "The learned potential PET-MAD relaxed 112 starts, which were made by docking it at random sites. It then tried 64 changes to the lowest. Another learned potential relaxed 144 more starts. DFT relaxed 5 of the proposed structures.", "known_errors": ["Against 9 binding energies of H, O and small molecules on Ru, Rh and Ir, derived from measurements, the mean absolute error was 0.33 eV (29% of the mean size) in rev-vdW-DF2, 0.49 (43%) in r²SCAN+rVV10, 0.33 (29%) in optB88-vdW and 0.29 (25%) in RPBE. In rev-vdW-DF2, all of them were too strong. RPBE's error is mostly that of NH₃ and two alkanes, which it binds too weakly or not at all. In rev-vdW-DF2, 7 differences between them of over 0.2 eV (0.61 on average) were 25% off, and 100% had the right sign. So rev-vdW-DF2 missed our pass mark (0.2 eV and 25%, with differences under 50% off and 85% right in sign). Trends between faces are barely tested. No measured case had a halogen, a precursor or a large ligand, or was on Mo or a compound.", "A random 75 early fragments were searched again, about three times as hard and from another seed. In rev-vdW-DF2 that found a state over 0.1 eV lower (3% of a mean formation energy) in 6 of them, by at most 0.8 eV. The larger ones among them had had about 50 to 65 starts on PET-MAD, where later ones have 112."], "first_starts_that_became_something_else_on_PET-MAD": {"SiF2* + I*": 5, "SiFI* + F*": 4}, "formation_energy_eV": {"reaction": "2 HF(g) + SiH4(g) + HI(g) → SiF2I* + 3.5 H2(g)", "rev-vdW-DF2": -4.61, "r²SCAN+rVV10": -4.94, "optB88-vdW": -4.7, "RPBE": -3.55, "range": "1.39 eV, 31% of their mean size (0.33 eV without RPBE)", "signs": "agree"}, "in_rev-vdW-DF2": {"bonded": "Si to 1 Co; I to 1 Co", "bonds_to_the_slab_Å": {"Si2–Co(s)": [2.21], "I4–Co(s)": [2.64]}, "own_bonds_Å": {"F1–Si2": 1.61, "Si2–F3": 1.61, "Si2–I4": 2.73}, "bader_charge_e": -0.06, "bader_charges_e": {"F1": -0.86, "Si2": 1.95, "F3": -0.86, "I4": -0.29}, "work_function_eV": {"clean": 5.09, "with_it": 5.39}, "d_band_centre_of_the_bonded_atoms_when_clean_eV": -1.17, "largest_move_of_a_slab_atom_Å": 0.15, "wavenumbers_cm-1": "22 29 60 103 129 138 170 173 275 357 806 848", "structure_Å": "F1 0.00 0.00 3.21; Si2 1.02 0.78 2.24; F3 2.36 0.86 3.12; I4 0.13 3.33 2.67; Co(s) 1.11 0.34 0.08; Co(s) -0.12 3.85 0.09"}, "doubts": ["Some of these results are doubtful; see the notes after them."], "notes_on_the_results": {"doubts": ["In DFT 1 of its 5 starts didn't stay whole, and the lowest of those became SiF2* + I*, so this minimum may be a high and short-lived one, whose energy is no guide to how strongly the face binds it."]}, "run_times": ["a search for a fragment's poses with the learned potential PET-MAD (94 atoms): 986 s on 16 vCPUs (Intel Xeon).", "relaxations with a learned potential, and not DFT (94 atoms): 24 s on one shared H100.", "rev-vdW-DF2 relaxation of a slab, 6 runs (90 to 94 atoms): 25 to 205 s each on 16 vCPUs (AMD EPYC, Intel Xeon).", "rev-vdW-DF2 single point on a slab, with a search for lower electronic states, 3 runs (90 to 94 atoms): 59 to 470 s each on 16 vCPUs (AMD EPYC, Intel Xeon).", "r²SCAN+rVV10 single point on a slab, with a search for lower electronic states, 2 runs (90 to 94 atoms): 132 to 435 s each on 16 vCPUs (AMD EPYC, Intel Xeon).", "optB88-vdW single point on a slab, with a search for lower electronic states, 2 runs (90 to 94 atoms): 70 to 154 s each on 16 vCPUs (Intel Xeon).", "RPBE single point on a slab, with a search for lower electronic states, 2 runs (90 to 94 atoms): 38 to 52 s each on 16 vCPUs (AMD EPYC, Intel Xeon).", "rev-vdW-DF2 force constants of an adsorbate by finite differences in the DFT code (94 atoms): 422 s on 16 vCPUs (Intel Xeon)."]}